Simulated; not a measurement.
{"material": "Si₀.₈₁₂₅Ge₀.₁₈₇₅/Si₀.₉₆₈₇₅Sn₀.₀₃₁₂₅ on Si₀.₅Ge₀.₅(001)", "family": "junctions of silicon, germanium and tin", "design": {"substrate": "Si0.5Ge0.5", "face": "001", "first": "Si0.8125Ge0.1875", "second": "Si0.96875Sn0.03125"}, "junction": "Si₀.₈₁₂₅Ge₀.₁₈₇₅/Si₀.₉₆₈₇₅Sn₀.₀₃₁₂₅ on Si₀.₅Ge₀.₅(001)", "substrate": "Si0.5Ge0.5", "face": "001", "method": "VASP. Each layer is strained to the substrate's lattice and relaxed in r²SCAN+rVV10. Its band edges are HSE06's, plus the shift that spin–orbit coupling gives the valence edge in r²SCAN. A superlattice of the two, relaxed in r²SCAN, lines them up. An alloy's conduction edge is the centre of its lowest unfolded valley. Its valence edge comes from the centre of its cell's three top levels, split again by the standard three-band formula, with its parents' calculated splitting under this strain and the cell's own strength of spin–orbit coupling.", "check_against_measurements": {"summary": "Against 19 measured junctions on (001), the barrier for holes missed by 0.10 eV on average, which passed narrowly. Most were measured by only one laboratory each, 17 have pure silicon as one side, and only three differ in tin, by up to 10%. The four barriers for electrons all join silicon to alloys with at most 35% germanium, so those in germanium-rich or tin alloys are unchecked, as are junctions of germanium with its tin alloys, the (110) face and the gaps.", "properties": {"barrier for holes": {"bar": "met", "least_change_taken_as_resolved": "0.2 eV"}, "barrier for electrons": {"bar": "missed, with only four measured junctions against the six needed, though those were 0.05 eV off on average", "least_change_taken_as_resolved": "0.2 eV"}}}, "limits": "The atoms are at rest and the interfaces abrupt. Each layer is taken as coherent and uniform, whether or not it could be grown so. This method's gaps are mostly too small, by up to about 0.3 eV in cubic III–V compounds, 0.5 in cubic II–VI ones and 0.9 in ZnO, so it can close a narrow gap that is really open. Against the centre of the top levels in cells of 256 atoms, in r²SCAN without spin–orbit coupling, an alloy's valence edge was mostly within 0.04 eV, but up to 0.12 too low in alloys of very unlike anions, whose highest, partly localised level lay up to 0.18 above it. The small cell also mixes the valleys, so the conduction edge can lie 0.3 eV above the cell's lowest level, and is then uncertain by about 0.1.", "definition": "A barrier is the step in energy that a carrier meets in passing from the first layer into the second, as the mean of the superlattice's two interfaces. For electrons it is the second layer's conduction edge less the first's, and for holes the first layer's valence edge less the second's.", "barriers_eV": {"HSE06": {"electrons": -0.073, "holes": 0.045}, "HSE06 with spin–orbit coupling": {"electrons": -0.073, "holes": 0.048}}, "alignment_as_calculated": "of type II, with electrons in the second layer and holes in the first, whose edges lie 0.78 eV apart, though its smaller barrier is near enough to zero for the method's error to change the type", "first_layer": {"material": "Si0.8125Ge0.1875", "cell": "one special quasirandom structure of 32 atoms", "unstrained_a_by_Vegards_law_A": 5.473, "mean_strain_in_plane_percent": 1.24, "strain_along_growth_axis_percent": -1.11, "mean_tensile_stress_in_plane_GPa": 2.3, "mean_bond_lengths_A": {"Ge–Ge": 2.445, "Si–Ge": 2.401, "Si–Si": 2.368}, "band_gap_eV": {"HSE06": 0.859, "HSE06 with spin–orbit coupling": 0.849}, "HSE06_valleys_above_conduction_edge_eV": {"Δ": [0.23, 0.23, 0.0], "X": [0.32, 0.31, 0.14], "L": [0.91, 0.89, 0.89, 0.91], "Γ": [2.19]}, "splitting_of_top_two_valence_bands_from_its_parents_under_this_strain_eV": 0.136, "small_cells_own_highest_level_above_the_valence_edge_eV": 0.003, "structure_before_relaxing": {"cell_A": [[7.836, 0.0, 0.0], [0.0, 7.836, 0.0], [0.0, 0.0, 10.82]], "symbols": ["Si", "Si", "Si", "Si", "Si", "Si", "Ge", "Si", "Si", "Ge", "Si", "Si", "Si", "Si", "Si", "Si", "Si", "Ge", "Ge", "Si", "Si", "Si", "Si", "Ge", "Si", "Si", "Si", "Si", "Si", "Si", "Si", "Ge"], "positions_A": [[0.0, 0.0, 0.676], [1.959, 0.0, 2.029], [1.959, 1.959, 3.381], [0.0, 1.959, 4.734], [0.0, 0.0, 6.086], [1.959, 0.0, 7.439], [1.959, 1.959, 8.791], [0.0, 1.959, 10.143], [0.0, 3.918, 0.676], [1.959, 3.918, 2.029], [1.959, 5.877, 3.381], [0.0, 5.877, 4.734], [0.0, 3.918, 6.086], [1.959, 3.918, 7.439], [1.959, 5.877, 8.791], [0.0, 5.877, 10.143], [3.918, 0.0, 0.676], [5.877, 0.0, 2.029], [5.877, 1.959, 3.381], [3.918, 1.959, 4.734], [3.918, 0.0, 6.086], [5.877, 0.0, 7.439], [5.877, 1.959, 8.791], [3.918, 1.959, 10.143], [3.918, 3.918, 0.676], [5.877, 3.918, 2.029], [5.877, 5.877, 3.381], [3.918, 5.877, 4.734], [3.918, 3.918, 6.086], [5.877, 3.918, 7.439], [5.877, 5.877, 8.791], [3.918, 5.877, 10.143]]}, "structure_after_relaxing": {"cell_A": [[7.836, 0.0, 0.0], [0.0, 7.836, 0.0], [0.0, 0.0, 10.824]], "symbols": ["Si", "Si", "Si", "Si", "Si", "Si", "Ge", "Si", "Si", "Ge", "Si", "Si", "Si", "Si", "Si", "Si", "Si", "Ge", "Ge", "Si", "Si", "Si", "Si", "Ge", "Si", "Si", "Si", "Si", "Si", "Si", "Si", "Ge"], "positions_A": [[0.023, -0.006, 0.656], [1.952, -0.001, 2.04], [1.956, 1.935, 3.408], [0.025, 1.958, 4.765], [-0.003, -0.008, 6.083], [1.952, -0.028, 7.417], [1.933, 1.963, 8.77], [-0.025, 1.959, 10.158], [-0.025, 3.926, 0.656], [1.951, 3.918, 2.04], [1.956, 5.9, 3.406], [-0.003, 5.877, 4.739], [0.005, 3.925, 6.083], [1.952, 3.946, 7.417], [1.934, 5.873, 8.77], [0.003, 5.878, 10.131], [3.894, -0.008, 0.697], [5.884, -0.029, 2.024], [5.88, 1.985, 3.409], [3.893, 1.958, 4.767], [3.922, -0.008, 6.095], [5.885, -0.001, 7.432], [5.903, 1.955, 8.771], [3.945, 1.959, 10.161], [3.941, 3.927, 0.697], [5.883, 3.947, 2.025], [5.881, 5.853, 3.407], [3.921, 5.877, 4.74], [3.914, 3.925, 6.095], [5.886, 3.918, 7.432], [5.902, 5.881, 8.77], [3.915, 5.878, 10.132]]}}, "second_layer": {"material": "Si0.96875Sn0.03125", "cell": "one special quasirandom structure of 32 atoms", "unstrained_a_by_Vegards_law_A": 5.466, "mean_strain_in_plane_percent": 1.37, "strain_along_growth_axis_percent": -1.08, "mean_tensile_stress_in_plane_GPa": 2.4, "mean_bond_lengths_A": {"Si–Si": 2.371, "Si–Sn": 2.53}, "band_gap_eV": {"HSE06": 0.831, "HSE06 with spin–orbit coupling": 0.824}, "HSE06_valleys_above_conduction_edge_eV": {"Δ": [0.24, 0.24, 0.0], "X": [0.35, 0.35, 0.15], "L": [1.05, 1.05, 1.05, 1.05], "Γ": [2.16]}, "splitting_of_top_two_valence_bands_from_its_parents_under_this_strain_eV": 0.152, "small_cells_own_highest_level_above_the_valence_edge_eV": -0.023, "structure_before_relaxing": {"cell_A": [[7.836, 0.0, 0.0], [0.0, 7.836, 0.0], [0.0, 0.0, 10.793]], "symbols": ["Si", "Si", "Si", "Si", "Si", "Si", "Si", "Si", "Si", "Si", "Si", "Si", "Si", "Si", "Si", "Si", "Si", "Si", "Si", "Si", "Si", "Si", "Si", "Si", "Si", "Si", "Si", "Si", "Si", "Sn", "Si", "Si"], "positions_A": [[0.0, 0.0, 0.675], [1.959, 0.0, 2.024], [1.959, 1.959, 3.373], [0.0, 1.959, 4.722], [0.0, 0.0, 6.071], [1.959, 0.0, 7.42], [1.959, 1.959, 8.769], [0.0, 1.959, 10.118], [0.0, 3.918, 0.675], [1.959, 3.918, 2.024], [1.959, 5.877, 3.373], [0.0, 5.877, 4.722], [0.0, 3.918, 6.071], [1.959, 3.918, 7.42], [1.959, 5.877, 8.769], [0.0, 5.877, 10.118], [3.918, 0.0, 0.675], [5.877, 0.0, 2.024], [5.877, 1.959, 3.373], [3.918, 1.959, 4.722], [3.918, 0.0, 6.071], [5.877, 0.0, 7.42], [5.877, 1.959, 8.769], [3.918, 1.959, 10.118], [3.918, 3.918, 0.675], [5.877, 3.918, 2.024], [5.877, 5.877, 3.373], [3.918, 5.877, 4.722], [3.918, 3.918, 6.071], [5.877, 3.918, 7.42], [5.877, 5.877, 8.769], [3.918, 5.877, 10.118]]}, "structure_after_relaxing": {"cell_A": [[7.836, 0.0, 0.0], [0.0, 7.836, 0.0], [0.0, 0.0, 10.814]], "symbols": ["Si", "Si", "Si", "Si", "Si", "Si", "Si", "Si", "Si", "Si", "Si", "Si", "Si", "Si", "Si", "Si", "Si", "Si", "Si", "Si", "Si", "Si", "Si", "Si", "Si", "Si", "Si", "Si", "Si", "Sn", "Si", "Si"], "positions_A": [[0.019, 0.0, 0.704], [1.959, 0.0, 2.028], [1.959, 1.94, 3.351], [0.02, 1.941, 4.703], [0.003, -0.0, 6.085], [1.959, -0.0, 7.434], [1.959, 1.956, 8.784], [0.018, 1.939, 10.166], [-0.001, 3.918, 0.676], [1.959, 3.918, 2.024], [1.959, 5.896, 3.351], [0.02, 5.895, 4.703], [0.115, 3.918, 5.985], [1.959, 3.918, 7.429], [1.959, 5.88, 8.784], [0.018, 5.897, 10.166], [3.899, 0.0, 0.704], [5.877, -0.0, 2.031], [5.877, 1.96, 3.379], [3.898, 1.941, 4.703], [3.915, -0.0, 6.085], [5.877, 0.0, 7.44], [5.877, 1.844, 8.883], [3.9, 1.939, 10.166], [3.919, 3.918, 0.676], [5.877, 3.918, 2.028], [5.877, 5.876, 3.379], [3.898, 5.895, 4.703], [3.803, 3.918, 5.985], [5.877, 3.918, 7.434], [5.877, 5.993, 8.883], [3.9, 5.897, 10.166]]}}, "superlattice_before_relaxing": {"cell_A": [[7.836, 0.0, 0.0], [0.0, 7.836, 0.0], [0.0, 0.0, 32.457]], "symbols": ["Si", "Si", "Si", "Si", "Si", "Si", "Ge", "Si", "Si", "Ge", "Si", "Si", "Si", "Si", "Si", "Si", "Si", "Ge", "Ge", "Si", "Si", "Si", "Si", "Ge", "Si", "Si", "Si", "Si", "Si", "Si", "Si", "Ge", "Si", "Si", "Si", "Si", "Si", "Ge", "Si", "Si", "Si", "Ge", "Ge", "Si", "Si", "Si", "Si", "Si", "Si", "Si", "Si", "Si", "Si", "Si", "Si", "Si", "Si", "Si", "Si", "Si", "Si", "Si", "Si", "Si", "Si", "Si", "Si", "Si", "Si", "Si", "Si", "Si", "Si", "Si", "Si", "Si", "Si", "Sn", "Si", "Si", "Si", "Si", "Si", "Si", "Si", "Si", "Si", "Si", "Si", "Si", "Si", "Si", "Si", "Si", "Si", "Si"], "positions_A": [[0.023, 7.83, 0.656], [1.952, 7.836, 2.04], [1.956, 1.935, 3.408], [0.025, 1.958, 4.765], [7.833, 7.828, 6.083], [1.952, 7.808, 7.417], [1.933, 1.963, 8.77], [7.811, 1.959, 10.158], [7.811, 3.926, 0.656], [1.951, 3.918, 2.04], [1.956, 5.9, 3.406], [7.834, 5.877, 4.739], [0.005, 3.925, 6.083], [1.952, 3.946, 7.417], [1.934, 5.873, 8.77], [0.003, 5.878, 10.131], [3.894, 7.829, 0.697], [5.884, 7.807, 2.024], [5.88, 1.985, 3.409], [3.893, 1.958, 4.767], [3.922, 7.828, 6.095], [5.885, 7.836, 7.432], [5.903, 1.955, 8.771], [3.945, 1.959, 10.161], [3.941, 3.927, 0.697], [5.883, 3.947, 2.025], [5.881, 5.853, 3.407], [3.921, 5.877, 4.74], [3.914, 3.925, 6.095], [5.886, 3.918, 7.432], [5.902, 5.881, 8.77], [3.915, 5.878, 10.132], [0.023, 7.83, 11.48], [1.952, 7.836, 12.864], [1.956, 1.935, 14.232], [0.025, 1.958, 15.59], [7.811, 3.926, 11.481], [1.951, 3.918, 12.864], [1.956, 5.9, 14.231], [7.834, 5.877, 15.563], [3.894, 7.829, 11.521], [5.884, 7.807, 12.848], [5.88, 1.985, 14.233], [3.893, 1.958, 15.592], [3.941, 3.927, 11.521], [5.883, 3.947, 12.849], [5.881, 5.853, 14.231], [3.921, 5.877, 15.565], [0.019, 0.0, 16.941], [1.959, 0.0, 18.264], [1.959, 1.94, 19.588], [0.02, 1.941, 20.94], [0.003, 0.0, 22.321], [1.959, 0.0, 23.671], [1.959, 1.956, 25.021], [0.018, 1.939, 26.402], [7.835, 3.918, 16.913], [1.959, 3.918, 18.261], [1.959, 5.896, 19.588], [0.02, 5.895, 20.94], [0.115, 3.918, 22.222], [1.959, 3.918, 23.666], [1.959, 5.88, 25.021], [0.018, 5.897, 26.402], [3.899, 0.0, 16.941], [5.877, 0.0, 18.268], [5.877, 1.96, 19.616], [3.898, 1.941, 20.94], [3.915, 0.0, 22.321], [5.877, 0.0, 23.676], [5.877, 1.844, 25.12], [3.9, 1.939, 26.402], [3.919, 3.918, 16.913], [5.877, 3.918, 18.264], [5.877, 5.876, 19.616], [3.898, 5.895, 20.94], [3.803, 3.918, 22.222], [5.877, 3.918, 23.671], [5.877, 5.993, 25.12], [3.9, 5.897, 26.402], [0.019, 0.0, 27.754], [1.959, 0.0, 29.078], [1.959, 1.94, 30.401], [0.02, 1.941, 31.753], [7.835, 3.918, 27.726], [1.959, 3.918, 29.074], [1.959, 5.896, 30.401], [0.02, 5.895, 31.753], [3.899, 0.0, 27.754], [5.877, 0.0, 29.081], [5.877, 1.96, 30.429], [3.898, 1.941, 31.753], [3.919, 3.918, 27.726], [5.877, 3.918, 29.078], [5.877, 5.876, 30.429], [3.898, 5.895, 31.753]]}, "superlattice_after_relaxing": {"cell_A": [[7.836, 0.0, 0.0], [0.0, 7.836, 0.0], [0.0, 0.0, 32.457]], "symbols": ["Si", "Si", "Si", "Si", "Si", "Si", "Ge", "Si", "Si", "Ge", "Si", "Si", "Si", "Si", "Si", "Si", "Si", "Ge", "Ge", "Si", "Si", "Si", "Si", "Ge", "Si", "Si", "Si", "Si", "Si", "Si", "Si", "Ge", "Si", "Si", "Si", "Si", "Si", "Ge", "Si", "Si", "Si", "Ge", "Ge", "Si", "Si", "Si", "Si", "Si", "Si", "Si", "Si", "Si", "Si", "Si", "Si", "Si", "Si", "Si", "Si", "Si", "Si", "Si", "Si", "Si", "Si", "Si", "Si", "Si", "Si", "Si", "Si", "Si", "Si", "Si", "Si", "Si", "Si", "Sn", "Si", "Si", "Si", "Si", "Si", "Si", "Si", "Si", "Si", "Si", "Si", "Si", "Si", "Si", "Si", "Si", "Si", "Si"], "positions_A": [[0.029, 7.833, 0.647], [1.962, 7.836, 2.022], [1.962, 1.934, 3.393], [0.025, 1.958, 4.747], [7.832, 7.828, 6.067], [1.951, 7.808, 7.406], [1.932, 1.963, 8.762], [7.811, 1.959, 10.154], [7.813, 3.922, 0.657], [1.962, 3.918, 2.025], [1.962, 5.902, 3.391], [7.832, 5.878, 4.717], [0.004, 3.926, 6.066], [1.951, 3.947, 7.406], [1.932, 5.874, 8.761], [0.003, 5.878, 10.126], [3.89, 7.834, 0.643], [5.875, 7.812, 1.996], [5.874, 1.983, 3.394], [3.893, 1.958, 4.76], [3.922, 7.828, 6.086], [5.886, 7.836, 7.423], [5.903, 1.955, 8.765], [3.945, 1.959, 10.158], [3.942, 3.922, 0.653], [5.875, 3.942, 2.007], [5.875, 5.856, 3.383], [3.923, 5.878, 4.73], [3.915, 3.926, 6.085], [5.887, 3.919, 7.423], [5.902, 5.881, 8.763], [3.913, 5.879, 10.127], [0.023, 7.829, 11.48], [1.949, 7.835, 12.87], [1.952, 1.936, 14.24], [0.02, 1.963, 15.601], [7.812, 3.927, 11.476], [1.949, 3.918, 12.867], [1.952, 5.899, 14.239], [7.834, 5.872, 15.583], [3.893, 7.828, 11.524], [5.885, 7.804, 12.855], [5.883, 1.991, 14.232], [3.897, 1.963, 15.59], [3.94, 3.928, 11.52], [5.885, 3.95, 12.846], [5.883, 5.847, 14.241], [3.92, 5.872, 15.571], [-0.013, -0.004, 16.917], [1.961, -0.005, 18.22], [1.96, 1.925, 19.578], [0.023, 1.936, 20.94], [0.002, 0.0, 22.329], [1.959, -0.0, 23.677], [1.959, 1.956, 25.026], [0.022, 1.936, 26.413], [7.846, 3.921, 16.939], [1.961, 3.923, 18.286], [1.96, 5.911, 19.587], [0.021, 5.899, 20.943], [0.118, 3.917, 22.222], [1.959, 3.918, 23.67], [1.959, 5.88, 25.027], [0.022, 5.901, 26.414], [3.93, -0.004, 16.909], [5.875, -0.0, 18.276], [5.876, 1.959, 19.622], [3.895, 1.936, 20.942], [3.916, 0.0, 22.33], [5.877, 0.0, 23.686], [5.877, 1.84, 25.133], [3.896, 1.936, 26.413], [3.908, 3.921, 16.931], [5.875, 3.917, 18.272], [5.876, 5.876, 19.622], [3.897, 5.899, 20.945], [3.8, 3.917, 22.224], [5.877, 3.917, 23.679], [5.877, 5.996, 25.133], [3.896, 5.901, 26.414], [0.033, 0.001, 27.777], [1.959, 0.002, 29.139], [1.959, 1.978, 30.443], [-0.003, 1.965, 31.776], [7.835, 3.917, 27.73], [1.959, 3.916, 29.071], [1.959, 5.859, 30.433], [0.002, 5.872, 31.769], [3.885, 0.001, 27.777], [5.877, 0.0, 29.078], [5.878, 1.956, 30.425], [3.922, 1.965, 31.774], [3.92, 3.917, 27.73], [5.877, 3.918, 29.08], [5.878, 5.881, 30.424], [3.916, 5.872, 31.766]]}, "run_times": ["r²SCAN+rVV10 relaxation of a strained layer in VASP, 2 runs (32 atoms): 781 to 902 s each on 16 vCPUs (AMD EPYC, Intel Xeon).", "r²SCAN and HSE06 levels of a strained layer in VASP, 2 runs (32 atoms): 363 to 937 s each on 16 vCPUs (AMD EPYC, Intel Xeon).", "r²SCAN levels of a strained layer, without and with spin–orbit coupling, in VASP, 2 runs (32 atoms): 213 to 317 s each on 16 vCPUs (AMD EPYC, Intel Xeon).", "r²SCAN relaxation of the superlattice in VASP (96 atoms): 403 s on 60 vCPUs (AMD EPYC)."]}